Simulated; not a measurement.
{"formula": "HfCo", "space_group": "Cmcm", "property": "magnetocrystalline anisotropy and orbital moments", "method": {"name": "r²SCAN with spin–orbit coupling, in the projected form, by second variation, summed by tetrahedra", "program": "dft", "known_error": "On 20 ferromagnetic metals in our tests, given their measured structures and orders, it had the measured easy direction for 16 and the anisotropy constant within a factor of two for 10, but another order can reverse its sign. r²SCAN has no unique form for spins that can tilt. On 60 random magnets with small cells, in the DFT code but with smearing, older PAW data and coarser k-meshes, the spin–orbit part in its multicollinear form, which we trust less, differed from the projected form's by a median of 21%, and had the other sign for 6. In the projected form, second variation came within 10% of self-consistent runs for 56 of the 58 of those that had both."}, "notes": ["With so heavy an element, second variation can be a third off a self-consistent result.", "The anisotropy is for 0 K, and includes the dipolar energy. We haven't tested the orbital moments against measurements.", "The remaining notes are on the crystal's structure and ground state.", "r²SCAN puts the magnetic metals Cr, Fe and Co too low in energy beside many of their compounds, so one that has been made can seem unstable, most of all where that element is among its competing phases.", "r²SCAN can give a metal moments that are too large, or that the real one lacks, and can choose the wrong order."], "values": {"anisotropy_constant_MJ_per_m3": 1.46, "anisotropy_energy_meV_per_magnetic_atom": 0.29, "easy_axis": "a", "hard_axis": "c", "direction_is_clear_of_the_k_point_error": true, "orbital_moments_μB": {"spins along a": {"Hf1": -0.02, "Hf2": -0.003, "Co1": 0.059, "Co2": 0.044}, "spins along b": {"Hf1": -0.018, "Hf2": -0.014, "Co1": 0.055, "Co2": 0.043}}}, "structure": {"cell": {"a": 3.154, "b": 18.591, "c": 4.319}, "sites": [["Hf", "4c", 0, 0.0607, 0.25], ["Hf", "4c", 0, 0.8075, 0.25], ["Co", "4c", 0, 0.4375, 0.25], ["Co", "4c", 0, 0.669, 0.25]], "relaxed_in": "r²SCAN", "starting_structure": "a calculated one from the Open Quantum Materials Database"}, "ground_state": {"method": "r²SCAN", "program": "dft", "energy_above_hull_meV_per_atom": 78, "magnetic_order": "antiferromagnetic"}, "notes_on_the_results": {"notes": ["In the calculated order, spins are parallel out to 3.17 Å, and opposed in all of the Co2–Co2 pairs at 4.03 Å and in none of the Co1–Co2 pairs at 4.30 Å. An element's sites are numbered as they come in the structure. The real crystal's pattern can be another.", "Spin–orbit coupling is added to the collinear state by second variation. In r²SCAN the spin moments within atomic spheres are Hf1 ±0.19, Hf2 ±0.09, Co1 ±1.28, Co2 ±0.85 μB.", "The easiest direction is a. Spins along b cost 0.289 meV per magnetic atom more, and along c, the hardest, 0.430. The barrier between the first two is K = 1.46 MJ/m³, to within about 0.07 from the k-points and how they are summed.", "In meV per magnetic atom, the energy along b less that along a is made of +0.283 from spin–orbit coupling in second variation with smearing, +0.002 from removing the smearing and +0.004 from the dipolar fields between the atoms (without a sample's shape). Half the change in each element's spin–orbit energy is Hf +0.201, Co +0.018. That splits what two elements cause together equally between them, and would add up to the first part if second order were exact.", "Orbital moments are means over a site's atoms, projected on orthogonalised (Löwdin) atomic orbitals, in second variation, and positive where parallel to the atom's spin.", "The dipolar part is summed over the spin density of the run without spin–orbit coupling. It leaves out each atom's field on itself, taking an atom to be all the points that lie nearest to it.", "In its projected form, r²SCAN sees the spin density only along the direction that is being tested, so a tilt of the spins away from that direction has no exchange field.", "The finest k-mesh has 5,400 points. The directions' energies are summed on it by tetrahedra, which have no smearing but converge more slowly with the k-mesh. The density, the spin and orbital moments and the elements' shares have a Gaussian smearing of 0.1 eV. The PAW data and the cutoff, of 561 eV, are the defaults of the DFT code.", "The remaining notes are on the crystal's structure and ground state.", "The crystal lies 78 meV per atom above another structure of this formula, a measured one (COD 1525530) in space group Pm-3m."]}, "run_times": {"this_property": ["r²SCAN single point (16 atoms, 200 k-points, spin-polarised): 6.3 min on 16 vCPUs (Intel Xeon).", "NumPy and SciPy, dipolar sum over the spin density: 29 s on 16 vCPUs (Intel Xeon).", "r²SCAN single point with force-theorem magnetic anisotropy, continued from the converged state, 2 runs (16 atoms, 200 k-points, spin-polarised): 10 min (1,600-point k-mesh for the non-self-consistent bands) and 21 min (5,400-point k-mesh for the non-self-consistent bands) on 16 vCPUs (Intel Xeon).", "Together these used 10 vCPU-hours."]}}